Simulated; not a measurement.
{"formula": "Ca4CuZn3", "space_group": "Pmm2", "property": "optical response and colour of a metal", "method": {"name": "r²SCAN", "program": "dft", "known_error": "In our tests on 21 metals, its reflectance near 633 nm missed the measured one by 4 percentage points in the median, but by 19 to 28 in copper, TiN and AuAl₂, and in an earlier test by 38 in VN."}, "notes": ["The spectrum is that of independent particles, without local fields or spin–orbit coupling. The free electrons' damping isn't calculated, but taken as 0.1 eV. The transitions between bands are smeared by 0.1 eV, and their lifetimes, which would smooth peaks and dips, are left out.", "A reflectance is a flat surface's at normal incidence, and the colour is that of its mirror reflection in daylight. They and ε are means over polarisations. The film is free-standing and has that mean ε, and the sunlight is AM1.5G. The sphere is far smaller than the wavelength, and a value for a range is a mean over photon energy.", "The lowest plasmon is taken as the first energy at which ε₁ rises through zero with an ε₂ under 2, or under 5 if that zero is sharp. The strongest peak of energy loss can lie far higher. Over 8 eV ε₁ often grazes zero, so the plasmon can be many eV wide, and another zero could have counted. Its energy hasn't been tested against measurement."], "structure": {"cell": {"a": 4.266, "b": 4.328, "c": 11.078}, "sites": [["Ca", "1a", 0, 0, 0], ["Ca", "1b", 0, 0.5, 0.2955], ["Ca", "1c", 0.5, 0, 0.5097], ["Ca", "1d", 0.5, 0.5, 0.7925], ["Cu", "1a", 0, 0, 0.7059], ["Zn", "1b", 0, 0.5, 0.5937], ["Zn", "1c", 0.5, 0, 0.2112], ["Zn", "1d", 0.5, 0.5, 0.0861]], "relaxed_in": "r²SCAN", "starting_structure": "a calculated one from the Alexandria database"}, "values": {"unscreened_plasma_energy_of_free_electrons_eV": 4.65, "least_unscreened_plasma_energy_over_polarisations_eV": 3.34, "polarisation_of_plasmon_and_onset": "along b", "lowest_plasmon_eV": 10.82, "interband_onset_eV": null, "reflectance_percent": {"450 nm": 62, "550 nm": 69, "633 nm": 73, "650 nm": 75}, "permittivity_at_633_nm": {"ε1": -11, "ε2": 7.3}, "interband_ε2": {"0.5 eV": 69, "0.75 eV": 42, "1 eV": 22, "1.25 eV": 19, "1.5 eV": 12, "2 eV": 6.8, "3 eV": 3.2, "5 eV": 3.1}, "plasmonic_quality_−ε1/ε2_at_633_nm": 1.5, "colour_CIELAB": {"L*": 87, "a*": -2, "b*": 5, "C*": 5}, "sunlight_absorbed_by_an_opaque_piece_percent": 26, "daylight_through_a_10_nm_film_percent": 46, "width_of_hyperbolic_range_eV": 0.0, "absorption_of_a_small_sphere_in_water_um2_per_um3": {"400 to 700 nm": 43, "700 to 1350 nm": 4.1}, "mean_interband_ε2_from_800_to_2500_nm": 30}, "ground_state": {"method": "r²SCAN", "program": "dft", "energy_above_hull_meV_per_atom": 2, "magnetic_order": "none"}, "notes_on_the_results": {"notes": ["The free electrons' plasma energy is 4.65 eV (4.6 along a, 5.7 along b and 3.3 along c). The plasmon is given for light polarised along b, where the crystal conducts best. That polarisation's ε₁ first rises through zero at 4.18 eV, but with an ε₂ of 2.2 that is too damped to count as a plasmon. With such a loss a zero counts only if its width is under a fifth of its energy, and this one's width is 1.06 eV. The lowest zero that is sharp, or has little loss, is the plasmon at 10.82 eV.", "Up to 8 eV, the mean ε₂ of the transitions between bands has a local peak of 3.7 at 5.9 eV. For light polarised along b, the ε₂ of the transitions between bands is already over 1 at 0.3 eV, the lowest energy that is looked at, so no onset is given. A clear window, in which it stays under 1 just above the plasmon, is looked for only where the plasmon lies under 5 eV.", "At 633 nm, by axis, ε is −7.2 + 6.4i along a, −13 + 5.1i along b and −12 + 11i along c. Depending on the polarisation, it reflects 66% along a, 83% along b and 71% along c, a contrast of 18 points by the unrounded values.", "Between 0.5 and 5 eV, a small sphere of it in water absorbs with its most prominent peak at 3.52 eV, where its cross-section for each volume is 110 μm² per μm³ and ε is −2.5 + 2.1i for the polarisation that absorbs most. The sphere's plasmon needs ε₁ near −3.5 and a small ε₂.", "From 4.15 eV to 5.93 eV, ε₁ is negative for one polarisation and positive for another. But to count as hyperbolic it has to be larger in size than ε₂ in both, and no such range is 0.05 eV wide. Within that stretch it comes nearest at 4.48 eV, where ε is 1.2 + 3.0i along a, 0.11 + 3.6i along b and −1.0 + 2.3i along c."]}, "run_times": {"this_property": ["r²SCAN single point with independent-particle optics (8 atoms, 288 k-points, 77 empty bands, k·p interpolation between the k-points): 26 min on 4 vCPUs (AMD EPYC)."]}}